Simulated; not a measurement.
{"conductor": "TaSi2 (C40)", "space_group": "P6_222 (180)", "shape": "a free-standing wire along [0001]", "atoms_in_the_bare_cut's_repeat": "Ta5Si10", "nominal_diameter_nm_at_r²SCAN's_lattice": 0.65, "series": ["The wires of TaSi2 (C40) along [0001]"], "about": "The ballistic conductance counts the channels that are open along the current, with the atoms at rest. It's the most that this perfect periodic structure could pass, with ideal contacts, and isn't a resistivity: a real line conducts far less once it's longer than a mean free path, and roughness can scatter its surface's states most.", "method": "Plane-wave PAW DFT in VASP, in r²SCAN, PBEsol, RPBE and PBEsol+SOC, at 450 eV, with the datasets Si and Ta_pv, about 11 Å of vacuum and no dipole correction. The structure is r²SCAN's, and in PBEsol and RPBE it's scaled evenly to that method's own bulk volume, without being relaxed again. PBEsol+SOC adds spin–orbit coupling to PBEsol's converged potential, without further self-consistency. The self-consistent run, which gives the work function, has a Gaussian smearing of 0.06 eV, and k-points that span 60 Å or more. In its fixed potential we took the bands and their slopes at 35 k-points in r²SCAN, on a mesh that is 6 times as fine near the Fermi level. Our own script then continued each level linearly across its cell of that mesh, found the chemical potential at 300 K, and averaged the number of open channels over the electrons' energies. The bulk's values are calculated likewise, along the same direction. The nominal diameter and cross-section are those of a cylinder that holds the conductor's atoms at the bulk's mean volume for an atom. The excess energy is at 0 K, over as much of the bulk crystal as its atoms make. 1 fΩ m² is 10⁻¹⁵ Ω m², and one quantum is 77.5 µS.", "structure_found_by": "Of the round cuts of about this diameter through the crystal, we took the one that breaks the fewest bonds for its girth and keeps near the formula, by a count of bonds and not by DFT. It keeps r²SCAN's bulk lattice along its axis, in the shortest repeat. PBEsol relaxed all its atoms, both as cut and from a shaken start with no symmetry. The shaken one ended 0.377 eV lower, and r²SCAN then relaxed that. Longer repeats and other packings weren't searched, so it needn't be the lowest form, and a real wire might reconstruct or break up. r²SCAN's relaxation has 0.1 eV of smearing, and k-points that span 80 Å or more. With those it also tried a start with parallel moments and one with mixed signs. No moment of 0.1 μB stayed that lowers the cell by 3 meV, so the final runs start with no spin. r²SCAN was also searched again with its final run's settings, from parallel and mixed moments, and the lowest settled state is taken if it's over 3 meV lower, in that method alone and with no further relaxation.", "tests": "Our sums gave free electrons' exact conductance within 1% in one, two and three dimensions, but they can miscount at a node or a small gap, usually upwards, unless the mesh there is very fine. Several metals' bulk conductances are within about 1% of those that a second code, our DFT code, gave by another method, and CoSi's and CuAl2's within 3%. A finer mesh moved most tested bulks' by at most about 1%. In six wires, of Cu, Ru, Mo, NiAl, CoSi and NbAs, a cutoff of 600 eV, 5 Å more vacuum or denser k-points in the self-consistent run moved r²SCAN's conductance by at most 1.3%, its excess energy by 0.2% and its work function by 0.09 eV (2%). Two other settings matter more. ", "lab_check": "The conductance hasn't been checked against measurements. The work functions missed our check, on 24 clean faces of ten elements, in films of 1.5 nm or more, against Derry, Kern and Worth's recommended values (as arXiv:1902.07811 quotes them). On average r²SCAN's were 0.28 eV (5.9%) off, PBEsol's 0.20 eV (4.2%) and RPBE's 0.41 eV (8.7%), mostly too low, where our mark was 5%. Their changes between faces were 38 to 43% off, against a mark of 35%, though about 89% had the right sign.", "doubts": ["Some of these results are doubtful; see the notes after them."], "results": {"r²SCAN": {"ballistic_conductance_along": {"[0001]": {"in_quanta_of_2e2_over_h": 2.0, "per_area_of_the_cross_section_per_fOhm_m2": 0.469, "the_bulk's_per_fOhm_m2": 0.333, "over_the_bulk's": 1.41, "quanta_with_the_chemical_potential_shifted_by_eV": {"-0.2": 1.16, "-0.1": 1.93, "+0.1": 2.02, "+0.2": 2.55}, "conductivity_over_the_bulk's_if_all_states_had_one_lifetime": 1.01}}, "density_of_states_at_the_chemical_potential_per_eV_and_atom_of_the_conductor": 0.222, "the_bulk's_density_of_states": 0.301, "work_function_eV": 4.47, "excess_energy_eV_per_atom": 1.084, "excess_energy_per_nominal_surface_J_m2": 1.95}, "PBEsol": {"lengths_scaled_by": 0.9975, "ballistic_conductance_along": {"[0001]": {"in_quanta_of_2e2_over_h": 2.0, "per_area_of_the_cross_section_per_fOhm_m2": 0.472, "the_bulk's_per_fOhm_m2": 0.344, "over_the_bulk's": 1.37, "quanta_with_the_chemical_potential_shifted_by_eV": {"-0.2": 1.12, "-0.1": 1.93, "+0.1": 2.12, "+0.2": 3.17}, "conductivity_over_the_bulk's_if_all_states_had_one_lifetime": 0.966}}, "density_of_states_at_the_chemical_potential_per_eV_and_atom_of_the_conductor": 0.246, "the_bulk's_density_of_states": 0.326, "work_function_eV": 4.46, "excess_energy_eV_per_atom": 1.206, "excess_energy_per_nominal_surface_J_m2": 2.18}, "RPBE": {"lengths_scaled_by": 1.0097, "ballistic_conductance_along": {"[0001]": {"in_quanta_of_2e2_over_h": 2.0, "per_area_of_the_cross_section_per_fOhm_m2": 0.46, "the_bulk's_per_fOhm_m2": 0.333, "over_the_bulk's": 1.38, "quanta_with_the_chemical_potential_shifted_by_eV": {"-0.2": 0.883, "-0.1": 1.89, "+0.1": 2.13, "+0.2": 2.99}, "conductivity_over_the_bulk's_if_all_states_had_one_lifetime": 0.995}}, "density_of_states_at_the_chemical_potential_per_eV_and_atom_of_the_conductor": 0.25, "the_bulk's_density_of_states": 0.338, "work_function_eV": 4.35, "excess_energy_eV_per_atom": 0.957, "excess_energy_per_nominal_surface_J_m2": 1.69}, "PBEsol+SOC": {"lengths_scaled_by": 0.9975, "ballistic_conductance_along": {"[0001]": {"in_quanta_of_2e2_over_h": 2.02, "per_area_of_the_cross_section_per_fOhm_m2": 0.475, "the_bulk's_per_fOhm_m2": 0.337, "over_the_bulk's": 1.41, "quanta_with_the_chemical_potential_shifted_by_eV": {"-0.2": 1.09, "-0.1": 1.81, "+0.1": 2.53, "+0.2": 2.85}, "conductivity_over_the_bulk's_if_all_states_had_one_lifetime": 0.936}}, "density_of_states_at_the_chemical_potential_per_eV_and_atom_of_the_conductor": 0.269, "the_bulk's_density_of_states": 0.339}}, "agreement_on_the_conductance_per_area": {"[0001]": {"range_across_methods_as_percent_of_their_mean": 3, "it_is": "above the bulk's in every method"}}, "inside_the_wire": {"about": "In r²SCAN. The shares of the conductance along [0001] weigh each state by its projections on the atoms' spheres, which favour d orbitals.", "a_bond_joins_atoms_of_the_ideal_cut_within_A": 3.13, "percent_of_the_bulk's_bonds_lost": 41, "mean_change_in_a_bond's_length_percent": 5.7, "widest_distance_across_between_nuclei_A": 5.9, "percent_of_atoms_that_lost_a_bond": 93, "percent_of_the_conductance_on_those": 89}, "structure_in_r²SCAN": {"repeat_A": [[6.5561, 0.0, 0.0]], "currents'_directions": {"[0001]": [1.0, 0.0, 0.0]}, "atoms_A": [["Ta", 3.227, 4.177, 7.217], ["Si", 5.057, 6.413, 7.015], ["Si", 1.406, 3.994, 5.176], ["Si", 5.06, 1.943, 7.418], ["Si", 1.407, 4.362, 9.257], ["Ta", 0.969, 5.76, 7.074], ["Ta", 5.576, 4.047, 5.784], ["Si", 3.54, 3.918, 4.262], ["Si", 3.194, 6.094, 5.432], ["Ta", 5.577, 4.305, 8.65], ["Ta", 0.976, 2.595, 7.36], ["Si", 3.203, 1.979, 5.794], ["Si", 3.191, 6.386, 8.626], ["Si", 3.54, 4.46, 10.17], ["Si", 3.205, 2.274, 9.015]]}, "notes_on_the_results": {"doubts": ["An atom moved by 1.3 Å from the ideal cut, so this has partly rebuilt itself, and may no longer have the named faces or the crystal's packing."]}, "run_times": ["r²SCAN relaxation of a bulk crystal, in VASP, 2 runs (9 atoms): 101 to 241 s each on 16 vCPUs (AMD EPYC).", "r²SCAN bands of a bulk crystal, in VASP (9 atoms): 383 s on 32 vCPUs (Intel Xeon).", "PBEsol relaxation of a bulk crystal, in VASP, 2 runs (9 atoms): 39 to 92 s each on 16 vCPUs (AMD EPYC).", "PBEsol bands of a bulk crystal, in VASP (9 atoms): 187 s on 32 vCPUs (AMD EPYC).", "RPBE relaxation of a bulk crystal, in VASP, 2 runs (9 atoms): 45 to 143 s each on 16 vCPUs (AMD EPYC, Intel Xeon).", "RPBE bands of a bulk crystal, in VASP (9 atoms): 181 s on 32 vCPUs (AMD EPYC).", "PBEsol bands with spin–orbit coupling of a bulk crystal, in VASP (9 atoms): 596 s on 32 vCPUs (AMD EPYC).", "PBEsol relaxation of a wire, in VASP, which ended unfinished (15 atoms): 580 s on 32 vCPUs (AMD EPYC).", "PBEsol relaxation of a wire, in VASP, 2 runs (15 atoms): 368 to 396 s each on 32 vCPUs (AMD EPYC, Intel Xeon).", "r²SCAN relaxation of a wire, in VASP (15 atoms): 523 s on 32 vCPUs (AMD EPYC).", "r²SCAN single point of a wire, in VASP, 4 runs (15 atoms): 331 to 497 s each on 32 vCPUs (AMD EPYC, Intel Xeon).", "r²SCAN bands of a wire, in VASP (15 atoms): 462 s on 32 vCPUs (AMD EPYC).", "r²SCAN single point of a bulk crystal, in VASP (9 atoms): 120 s on 16 vCPUs (AMD EPYC).", "PBEsol bands of a wire, in VASP (15 atoms): 396 s on 32 vCPUs (Intel Xeon).", "PBEsol single point of a bulk crystal, in VASP (9 atoms): 40 s on 16 vCPUs (AMD EPYC).", "RPBE bands of a wire, in VASP (15 atoms): 251 s on 32 vCPUs (AMD EPYC).", "RPBE single point of a bulk crystal, in VASP (9 atoms): 50 s on 16 vCPUs (AMD EPYC).", "PBEsol bands with spin–orbit coupling of a wire, in VASP (15 atoms): 881 s on 32 vCPUs (AMD EPYC)."]}